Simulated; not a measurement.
{"formula": "Cr6Ni16Si7", "space_group": "Fm-3m", "property": "relaxed structure and formation energy", "method": {"name": "r²SCAN", "program": "dft", "known_error": "On magnetic metals in our tests, it missed measured formation enthalpies by 0.08 eV per atom and volumes by 2% on average. Its competing phases and elements may have used one too. Put on one zero, their energies agreed within 0.13 meV per atom in nine of ten, but about one magnetic run in fifty ended in another state."}, "notes": ["The hull is built from a list of measured and predicted phases of these elements, in the same method. Most of those were relaxed by a learned potential and then loosely by DFT, which in a few left the potential's cell as it was.", "In our tests the cohesive energies of 22 transition metals missed by 0.4 eV per atom on average, and a compound carries its elements' errors in proportion.", "The states at the Fermi level are averaged over about 0.1 eV.", "A label such as Ni1 counts that element's sites, in the structure's order.", "Our list of phases has no other structure of this formula, so none was compared.", "r²SCAN puts the magnetic metals Cr, Fe and Co too low in energy beside many of their compounds, so one that has been made can seem unstable, most of all where that element is among its competing phases. In our tests, the formation energies of CoSb, Co₂P, Zr₂Co, HfCo₂, FeGe, FeSi and Cr₃Si lay about 0.1 to 0.2 eV per atom above measured ones, but those of Pt's alloys with Cr or Fe (CrPt₃, FePt, FePt₃ and Fe₃Pt) lay about as far below.", "r²SCAN can give a metal moments that are too large, or that the real one lacks, and can choose the wrong order."], "caution": "Some of these results are doubtful; see the notes after them.", "structure": {"cell": {"a": 11.031}, "sites": [["Cr", "24e", 0.3084, 0, 0], ["Ni", "32f", 0.1174, 0.1174, 0.1174], ["Ni", "32f", 0.3316, 0.3316, 0.3316], ["Si", "4a", 0, 0, 0], ["Si", "24d", 0, 0.25, 0.25]], "relaxed_in": "r²SCAN", "before_relaxation": {"source": "a calculated one from the Materials Project", "space_group": "Fm-3m", "cell": {"a": 11.052}, "sites": [["Cr", "24e", 0.312, 0, 0], ["Ni", "32f", 0.1175, 0.1175, 0.1175], ["Ni", "32f", 0.3344, 0.3344, 0.3344], ["Si", "4a", 0, 0, 0], ["Si", "24d", 0, 0.25, 0.25]]}}, "values": {"formation_energy_eV_per_atom": -0.425, "energy_above_hull_meV_per_atom": 0, "cohesive_energy_eV_per_atom": 4.84, "band_gap_eV": 0.0, "states_at_fermi_level_per_eV_per_atom": 0.57, "unenhanced_sommerfeld_coefficient_mJ_per_K2_per_mol_of_atoms": 1.35, "density_g_per_cm3": 7.16, "volume_Å3_per_atom": 11.57, "magnetic_order": "ferrimagnetic", "kind_of_order_is_decided_in_this_method": true, "net_moment_μB_per_formula_unit": 8.25, "dimensions_of_bonding": 3, "is_polar": false, "nearest_neighbours_Å": {"Ni–Si": 2.24, "Cr–Ni": 2.64}, "neighbours": {"Cr": "8 Ni (4 at 2.64 and 4 at 2.79 Å), 4 Si at 2.83 Å and 4 Cr at 2.99 Å", "Ni1": "4 Si (1 at 2.24 and 3 at 2.44 Å), 6 Ni (3 at 2.49 and 3 at 2.59 Å) and 3 Cr at 2.79 Å", "Ni2": "3 Si at 2.25 Å, 6 Ni (3 at 2.49 and 3 at 2.55 Å) and 3 Cr at 2.64 Å [icosahedron]", "Si1": "8 Ni at 2.24 Å [cube]", "Si2": "8 Ni (4 at 2.25 and 4 at 2.44 Å) and 4 Cr at 2.83 Å [icosahedron]"}, "shortest_distances_of_other_pairs_Å": {"Si–Si": 3.9}, "lowest_mixture_of_other_formulas": [{"formula": "Ni2Si", "space_group": "Pnma", "share_of_atoms": 0.517, "formation_energy_eV_per_atom": -0.529, "structure_is_from": "the Materials Project"}, {"formula": "Ni3Si", "space_group": "Pm-3m", "share_of_atoms": 0.276, "formation_energy_eV_per_atom": -0.437, "structure_is_from": "the Materials Project"}, {"formula": "Cr", "share_of_atoms": 0.207}], "energy_above_that_mixture_meV_per_atom": -31}, "notes_on_the_results": {"notes": ["DFT reaches this structure both by itself and after a learned potential has taken the relaxation's first steps. No distortion of lower symmetry was looked for, except any that an order of spins or orbitals brings, so the crystal may be unstable against one.", "The formation energy is relative to antiferromagnetic bcc Cr, ferromagnetic fcc Ni and diamond Si.", "The relaxed crystal is itself among the listed phases, one from the Materials Project, and the Materials Project or the COD lists a sample in its space group.", "A non-collinear magnetic order, of which none was calculated, is likely to be lower.", "In its magnetic order, a distortion shifts atoms by up to 0.03 Å, which is averaged out in the structure that is given."]}, "run_times": {"relaxation_and_ground_state": ["The learned potential PET-OMat, first guess at the structure, which DFT may not use (29 atoms): 15 s on 4 vCPUs (AMD EPYC).", "r²SCAN single point, 2 runs (29 atoms, 3×3×3 k-mesh, spin-polarised): 25 to 26 s each on 4 vCPUs (AMD EPYC).", "r²SCAN single point, 18 runs (spin-polarised): from 16 s (29 atoms, 128 k-points, light settings) to 3.6 min (58 atoms, 216 k-points) on 16 vCPUs (AMD EPYC), summing to 18 min.", "r²SCAN relaxation, 5 runs (spin-polarised): from 27 s (29 atoms, 4×4×4 k-mesh, 6 steps) to 2.9 min (58 atoms, 64 k-points, 8 steps) on 16 vCPUs (AMD EPYC), summing to 7.6 min.", "r²SCAN single point (29 atoms, 5×5×5 k-mesh, spin-polarised, light settings): 25 s on 16 vCPUs (AMD EPYC).", "r²SCAN single point with band energies (29 atoms, 432 k-points, bands at 70 k-points, spin-polarised): 1.7 min on 16 vCPUs (AMD EPYC).", "Together these used 7.4 vCPU-hours."]}}